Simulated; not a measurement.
{"material": "A free film of monoclinic (P2₁/c) Hf0.5Zr0.5O2 with (110) faces, 8 layers of cations thick, at -1.5% biaxial strain, bare", "series": ["A free film of monoclinic (P2₁/c) Hf0.5Zr0.5O2 with (110) faces, 8 layers of cations thick, bare. What changes is the strain.", "A free film of a compound in the phase monoclinic (P2₁/c) with (110) faces, 8 layers of cations thick, at -1.5% biaxial strain, bare. What changes is the compound.", "A free film of Hf0.5Zr0.5O2 with faces that come from the fluorite cube's {110}, 8 layers of cations thick, at -1.5% biaxial strain, bare. What changes is the phase and its face."], "method": "Plane-wave PAW DFT in VASP 6.6.1, with static nuclei and a 600 eV cutoff, on a neutral periodic film of Zr8Hf8O32 with 14 Å of vacuum and a dipole correction. It was cut from the crystal's r²SCAN+rVV10 structure (indexed on a cell of 5.109, 5.208 and 5.269 Å at 90.0°, 99.2° and 90.0°), with a face of 5.190 × 7.186 Å at 96.4°. Hf and Zr fill alternate planes, which cross the film. Energies are on a 2×1 k-mesh that is shifted off Γ. Levels are on a 2×2 one with Γ, which can miss a band's edge, and so are HSE06's energies, as differences from r²SCAN+rVV10's. One-shot HSE06 is HSE06's energy and levels on r²SCAN+rVV10's orbitals, without self-consistency. There is no vibrational energy, substrate or electrode. The learned potential PET-MAD, with an electrostatic term of ours, relaxed 474 arrangements of a face on 1 cut between the layers of cations, with the inside held, and then 10 whole films. It also relaxed 1 start made from the forms that like films take at another thickness or strain, in a smaller cell or in a like compound, or from its own with Hf and Zr exchanged. With steps from PET-MAD, r²SCAN+rVV10 relaxed 1 structure. No larger cell was searched, and no other phase unless this film or a like one fell into it. Every atom was free, with no symmetry. The other functionals' values are single points on that structure and on its crystal's. By our own marks, a film keeps its phase if at most a twentieth of its middle layers' bonds break, as few are new, and as vectors they lie within 0.42 Å of the crystal's on average. A bond that moves by over 1.2 Å counts as broken.", "known_errors": ["r²SCAN+rVV10's bare surface energies, as means over Wulff shapes, against 17 measured on oxides, nearly all by calorimetry on powders: 28% off on average (our mark is 25%), and 7 are too large in size; the changes between them are 79% off (mark 50%), and 37 of 49 go the right way. This missed our marks. The measurements disagree too: monoclinic ZrO2 has 3.45 J/m² by its heat of solution (Radha et al., 2009), and 1.93 by that of adsorbing water (Drazin and Castro, 2015).", "r²SCAN+rVV10's shifts of the outer atoms, against 18 from diffraction on TiO2, Al2O3, MgO and ZnO: 64% off on average (our mark is 40%), and 12 are too large in size; 16 of 18 have the right sign. This missed our marks.", "The crystals' ionisation energies in HSE06, one-shot or self-consistent, against 9 from photoemission on oxides and GaN: 7% off on average (our mark is 10%), and 3 are too large in size; the changes between them are 71% off (mark 50%), and 24 of 27 go the right way. This missed our marks.", "A search with twice the effort, from another seed, found a lower form, by over 0.02 J/m², in 0 of 40 bare films that keep their phase. The largest gain was 0.00 J/m², or 0% of their mean surface energy.", "The records give the forms so found, but a film with no such start may have missed as much.", "In PBEsol, Quantum ESPRESSO's energies for each area differ from VASP's by 1.1% on average, in 82 of our bare films.", "On average over the 306 of our bare Hf0.5Zr0.5O2 films that had both, one-shot HSE06 differs from self-consistent HSE06 by 0.2% in the energy for each area, +0.05 eV (+0.6%) in the ionisation energy and +0.13 eV (+2.4%) in the gap."], "thickness_at_the_crystal's_density_nm": 1.46, "r²SCAN+rVV10_phase": "Of the 78 bonds that its middle has as cut, it has broken 0, and it has made 0 new. As vectors they lie 0.10 Å from the crystal's. The coordination there is 6.8. So it keeps its phase.", "energies": {"about": "The film's energy over that of its crystal under the same strain, for the area of its two faces, so it's their mean.", "surface_energy_J_per_m2": {"r²SCAN+rVV10": 1.885, "r²SCAN": 1.646, "PBEsol": 1.513, "LDA": 1.704, "one-shot HSE06": 1.501, "HSE06": 1.496, "spread_as_percent_of_the_main_value": 21}, "the_compound's_usual_phase": "monoclinic (P2₁/c)", "the_film's_energy_over_that_phase's_crystal_meV_per_cation": {"r²SCAN+rVV10": 562.0, "r²SCAN": 500.9, "PBEsol": 453.3, "LDA": 491.5, "one-shot HSE06": 455.8, "HSE06": 454.7}, "its_own_crystal's_part_of_that_meV_per_cation": {"r²SCAN+rVV10": 16.9, "r²SCAN": 24.9, "PBEsol": 15.8, "LDA": -1.1, "one-shot HSE06": 21.8, "HSE06": 22.2}}, "r²SCAN+rVV10_stress": {"about": "The film's stress beyond its crystal's, as the mean of its two faces. It's positive where a face would shrink, and x is along the cell's first axis.", "surface_stress_N_per_m": {"xx": -3.47, "yy": 1.28, "xy": 0.42}, "the_crystal's_own_GPa": {"xx": -3.69, "yy": -6.86, "xy": -0.29}}, "levels_eV": {"the_top's_vacuum_over_the_bottom's": {"r²SCAN+rVV10": -0.05, "r²SCAN": -0.05, "PBEsol": -0.05, "LDA": -0.03, "HSE06": -0.03}, "about_the_edges": "Against the vacuum beside each face. The film's own edges are its last filled and first empty levels, wherever in the film they lie. The crystal's edges are those of the bulk, placed by the mean potential at the middle layers' cations, so they leave out surface states and confinement.", "the_film's_own_edges": {"r²SCAN+rVV10": {"top": {"ionisation_energy": 5.86, "electron_affinity": 1.79}, "bottom": {"ionisation_energy": 5.91, "electron_affinity": 1.84}, "gap": 4.07}, "one-shot HSE06": {"top": {"ionisation_energy": 6.61, "electron_affinity": 1.42}, "bottom": {"ionisation_energy": 6.66, "electron_affinity": 1.47}, "gap": 5.19}, "HSE06": {"top": {"ionisation_energy": 6.55, "electron_affinity": 1.49}, "bottom": {"ionisation_energy": 6.58, "electron_affinity": 1.52}, "gap": 5.06}}, "the_crystal's_edges": {"r²SCAN+rVV10": {"top": {"ionisation_energy": 6.22, "electron_affinity": 1.73}, "bottom": {"ionisation_energy": 6.27, "electron_affinity": 1.78}, "gap": 4.49}, "one-shot HSE06": {"top": {"ionisation_energy": 6.96, "electron_affinity": 1.28}, "bottom": {"ionisation_energy": 7.01, "electron_affinity": 1.33}, "gap": 5.68}, "HSE06": {"top": {"ionisation_energy": 6.9, "electron_affinity": 1.31}, "bottom": {"ionisation_energy": 6.93, "electron_affinity": 1.34}, "gap": 5.59}}}, "r²SCAN+rVV10_structure": {"about": "Coordinations are Hoppe's effective ones, with their weighted bond lengths. An anion's charge is Bader's, with its hydrogens'. A face's anions are those down to 1.2 Å under its outer layer of cations.", "space_group_within_0.05_A": "P1", "its_cut_leaves_two_like_faces": true, "the_crystal": {"coordination": 6.8, "bond_A": 2.126, "bader_charge_e": 2.66, "anions": ["4 O on 3 cations at 2.08 Å, -1.31 e", "4 O on 4 cations at 2.18 Å, -1.35 e"]}, "layers_of_cations_from_the_top": {"coordination": [5.4, 6.5, 6.8, 6.8, 6.8, 6.8, 6.6, 5.4], "bond_A": [2.061, 2.12, 2.118, 2.123, 2.122, 2.118, 2.119, 2.061], "bader_charge_e": [2.58, 2.64, 2.66, 2.66, 2.66, 2.66, 2.64, 2.58]}, "spacings_between_them_A": [1.314, 2.257, 1.469, 2.167, 1.472, 2.261, 1.304], "their_changes_from_the_crystal's_percent": [-15.2, 7.3, -5.2, 3.0, -5.0, 7.4, -15.9], "each_face's_anions_and_any_foreign_ones_inside": {"top": ["1 O on 2 cations at 1.98 Å, -1.24 e", "4 O on 3 cations at 2.10 Å, -1.31 e"], "bottom": ["1 O on 2 cations at 1.98 Å, -1.25 e", "4 O on 3 cations at 2.09 Å, -1.31 e"]}, "cell_A": [[5.19, 0.0, 0.0], [-0.805, 7.14, 0.0], [0.0, 0.0, 27.1]], "fractional_positions": {"O": "0.4065 0.4849 0.7422; 0.9248 0.5056 0.7399; 0.5433 0.8882 0.7371; 0.0609 0.9876 0.7282; 0.7802 0.2256 0.6884; 0.2908 0.3034 0.6649; 0.9342 0.7122 0.6628; 0.4239 0.7041 0.6589; 0.5014 0.0081 0.6097; 0.0022 0.0248 0.6070; 0.6552 0.4087 0.6047; 0.1698 0.5061 0.5779; 0.8450 0.7389 0.5574; 0.3587 0.8414 0.5307; 0.0149 0.2186 0.5263; 0.5152 0.2295 0.5248; 0.5782 0.5312 0.4744; 0.0779 0.5427 0.4726; 0.7390 0.9213 0.4699; 0.2529 0.0268 0.4426; 0.9313 0.2606 0.4209; 0.4441 0.3535 0.3958; 0.0908 0.7371 0.3922; 0.5913 0.7522 0.3897; 0.6683 0.0562 0.3406; 0.1599 0.0485 0.3367; 0.8034 0.4633 0.3346; 0.3111 0.5383 0.3115; 0.0464 0.7818 0.2721; 0.5630 0.8638 0.2633; 0.1658 0.2563 0.2596; 0.6870 0.2731 0.2578", "Hf": "0.1144 0.2736 0.7277; 0.6491 0.4792 0.6807; 0.1954 0.7802 0.5981; 0.7309 0.9932 0.5433; 0.2780 0.2989 0.4633; 0.8053 0.5144 0.4093; 0.3682 0.8166 0.3252; 0.8845 0.0328 0.2771", "Zr": "0.2096 0.7301 0.7240; 0.7251 0.9459 0.6740; 0.2865 0.2495 0.5901; 0.8145 0.4659 0.5364; 0.3607 0.7707 0.4565; 0.8973 0.9835 0.4019; 0.4420 0.2847 0.3191; 0.9768 0.4919 0.2710"}}, "run_times": ["a crystal's r²SCAN+rVV10 relaxation in VASP, with steps from PET-MAD, 3 runs (12 atoms): 255 to 633 s each on 16 vCPUs (AMD EPYC).", "a search of the faces with the learned potential PET-MAD, 2 runs (48 atoms): 196 to 421 s each on 16 vCPUs (AMD EPYC).", "a film's r²SCAN+rVV10 relaxation in VASP, with steps from PET-MAD (48 atoms): 557 s on 16 vCPUs (AMD EPYC).", "relaxations with the learned potential PET-MAD (48 atoms): 36 s on 8 vCPUs (AMD EPYC).", "a film's single points in VASP, in r²SCAN+rVV10, r²SCAN, PBEsol and the LDA, with Bader's charges by critic2 (48 atoms): 664 s on 16 vCPUs (AMD EPYC).", "a film's one-shot HSE06 single point in VASP, after one in r²SCAN+rVV10 (48 atoms): 871 s on 16 vCPUs (AMD EPYC).", "a film's HSE06 single point in VASP, after one in r²SCAN+rVV10 (48 atoms): 5,929 s on 32 vCPUs (AMD EPYC).", "a crystal's single points in VASP, in r²SCAN+rVV10, r²SCAN, PBEsol and the LDA, with Bader's charges by critic2, 2 runs (12 atoms): 167 to 202 s each on 8 vCPUs (AMD EPYC).", "a crystal's one-shot HSE06 single point in VASP, after one in r²SCAN+rVV10, 4 runs (12 atoms): 180 to 282 s each on 8 vCPUs (AMD EPYC).", "a crystal's HSE06 single point in VASP, after one in r²SCAN+rVV10, 4 runs (12 atoms): 694 to 929 s each on 32 vCPUs (AMD EPYC, Intel Xeon).", "a crystal's single points in VASP, in r²SCAN+rVV10, r²SCAN, PBEsol and the LDA, with Bader's charges by critic2, 2 runs (12 atoms): 261 to 322 s each on 16 vCPUs (AMD EPYC)."]}